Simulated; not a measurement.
{"title": "an adsorbed WF taking F from the terrace, and leaving as WF₂, on W(110) with 1 F on the cell's terrace", "sort": "a metal adatom's uptake of a ligand, and its desorption", "process": "chemical etching, by neutral molecules or atoms in a vacuum, with no ions, light or solvent", "equation": "*WF + *F → WF₂(g)", "notation": "A star marks an atom or group that is bound to the metal, and (g) one molecule in the gas. The adatom is written with every ligand that touches it, whether or not that also touches the terrace.", "surface": "W(110), with one W adatom as *WF, and 1 further F on the terrace in each cell (0.9 per nm²). A learned potential relaxed 240 arrangements, and DFT 3 of the lowest that have just those ligands on the adatom, a further F near it and a whole terrace. The lowest that kept those ligands and the terrace in DFT is used, and another form may be lower.", "series": [{"series": "A metal's adatom takes a ligand from the terrace and desorbs (the element that it takes: F; the atoms of that element that it already has: 1; its other ligands, which are O atoms: 0; the atoms of that element on the cell's terrace: 1)", "what_changes": "the metal and its face", "here": "W on W(110)"}, {"series": "A metal's adatom takes a ligand from the terrace and desorbs (the metal and its face: W on W(110); the atoms of that element that it already has: 1; its other ligands, which are O atoms: 0; the atoms of that element on the cell's terrace: 1)", "what_changes": "the element that it takes", "here": "F"}, {"series": "A metal's adatom takes a ligand from the terrace and desorbs (the metal and its face: W on W(110); the element that it takes: F; its other ligands, which are O atoms: 0; the atoms of that element on the cell's terrace: 1)", "what_changes": "the atoms of that element that it already has", "here": 1}, {"series": "A metal's adatom takes a ligand from the terrace and desorbs (the metal and its face: W on W(110); the element that it takes: F; the atoms of that element that it already has: 1; the atoms of that element on the cell's terrace: 1)", "what_changes": "its other ligands, which are O atoms", "here": 0}, {"series": "A metal's adatom takes a ligand from the terrace and desorbs (the metal and its face: W on W(110); the element that it takes: F; the atoms of that element that it already has: 1; its other ligands, which are O atoms: 0)", "what_changes": "the atoms of that element on the cell's terrace", "here": 1}], "method": {"slab": "The slab was cut from the bulk crystal, with 4 atomic layers. The lowest 2 are held at the bulk's places. For this record DFT relaxed all but the 32 held atoms of the slab's 67 (W₆₅F₂), in a periodic cell of 10.95 by 10.95 Å at 109° (1.13 nm²) that is 22.5 Å high.", "dft": "Plane-wave PAW DFT, with a cutoff of 570 eV (around which the plane waves fade out), a 3×3 mesh of k-points centred on Γ, Gaussian smearing of 0.2 eV and a dipole correction. Each gas is one molecule in a box, at the same cutoff. Structures were converged on r²SCAN+rVV10's own forces, to 0.03 eV/Å unless a doubt says otherwise, by our optimiser, in which a learned potential only chooses the next point. Each energy is then a single point with a search for lower electronic states, magnetic ones included. The values in rev-vdW-DF2 and RPBE are such single points on r²SCAN+rVV10's structures, and not those methods' own minima or saddles. RPBE has no dispersion term, so can put a state that dispersion binds, as it does a large adsorbed molecule, far too high.", "search": "Paths were searched with the potential PET-MAD (PET-MAD-S 1.6, learned from r²SCAN without spin), with D3(BJ) added. From 2 choices of reacting atoms it relaxed 100 poses with the bonds half made, tried to climb from 8 of them to saddles, and drove the bonds from 10 other starts, and found 8 paths, repeats included. The choices were of these sorts: with F pulled along the terrace; with F pulled off the terrace. 3 of the lowest paths were then tried in DFT. The record gives the lowest, preferring those without side reactions. Each saddle has a negative curvature in DFT, and was followed down on both sides. A lower path, or another reaction altogether, may exist. Beside those counts, a second search from 24 new starts, with another learned potential, offered DFT one further path. A further search with the first potential set a terrace's F down all around the group, and pulled it in from 7 places where it came to rest. That gave no path, or none that looked clearly better, for DFT to follow. The path leaves out a move of over 1 Å on the terrace. So a learned potential tried 255 hops, turns and uptakes, in search of a whole route, with any minima that the terrace's symmetry or an exchange of like atoms relates taken as one. DFT sized 1 route, by a few steps of relaxation at new minima, and across the proposed modes of new saddles.", "zero_point_terms": "They are harmonic, from the vibrations of 9 atoms at and around the reacting bonds, with all the others held.", "warnings": "The optimiser's points go through the program's interface for dynamics, which can warn of a trajectory's energy whenever the search jumps to an unrelated structure. A real change of electronic state at a given structure shows against its single point, and is then listed as a doubt."}, "known_errors": ["This sort of step hasn't been checked against measurements. In a related check of 14 measured bonds of H, O, Cl and I atoms to metals, r²SCAN+rVV10 overbound by a mean 12% (28% in the four with a halogen), where RPBE erred by 5%.", "In 25 such steps whose site and path were searched again, from other seeds and harder, the barrier moved by a mean 0.09 eV (16%). It fell by 0.1 to 0.2 eV in four, and rose by 0.1 to 0.5 eV in six. ", "Energies are electronic ones, extrapolated to no smearing, with no zero-point, thermal or entropy terms and no spin–orbit coupling. They hold for this slab and coverage, and the slab's size wasn't varied for this case.", "The adatom stands for one that a step edge, an ion or earlier etching has supplied, and the cost of making it isn't included. Real metals often etch through a thicker reacted layer, or as dimers and trimers, which weren't calculated."], "reacting_bonds": {"mechanism_searched": "The adatom binds one more F, which may also stay bound to the terrace. The path ends at the adsorbed WF₂, if that has a minimum, and the desorption is then given only as an energy.", "bonds_to_form": ["W65–F67"], "bonds_free_to_break_or_stay": ["W55–F67"]}, "outcome": "Two saddles were found on the path. The step's largest rise is from the path's end to the products apart. At the path's end the new ligand is on 1 terrace atom.", "values": [{"quantity": "barrier", "definition": "The energy of saddle 2 less that of the surface before the step. It's the path's largest rise from a minimum to a later saddle.", "eV": {"r²SCAN+rVV10": 0.57, "rev-vdW-DF2": 0.49, "RPBE": 0.41}, "agreement": "The slab's 2 methods with dispersion span 0.08 eV, or 14% of r²SCAN+rVV10's value.", "zero_point_term_to_add_eV": {"r²SCAN+rVV10": -0.01}}, {"quantity": "reverse barrier", "definition": "The energy of saddle 2 less that of the path's end. It's the largest such rise on the way back from the path's end, from a minimum that has the new bond, and before any clearly lower one that lacks it.", "eV": {"r²SCAN+rVV10": 0.8, "rev-vdW-DF2": 0.72, "RPBE": 0.5}, "agreement": "The slab's 2 methods with dispersion span 0.08 eV, or 10% of r²SCAN+rVV10's value.", "zero_point_term_to_add_eV": {"r²SCAN+rVV10": -0.02}}, {"quantity": "largest rise", "definition": "Each method's own largest rise from one state to a later one, between the reactants and the products, among the states that it calculated. In r²SCAN+rVV10 it's from the path's end to the products apart.", "eV": {"r²SCAN+rVV10": 6.52, "rev-vdW-DF2": 6.21, "RPBE": 5.22}, "agreement": "The slab's 2 methods with dispersion span 0.31 eV, or 5% of r²SCAN+rVV10's value.", "zero_point_term_to_add_eV": {"r²SCAN+rVV10": -0.05}}, {"quantity": "reaction energy", "definition": "The energy of the products apart less that of the surface before the step. It's negative where the step releases energy. The surface after was relaxed from this path's end, and may not be in its lowest form.", "eV": {"r²SCAN+rVV10": 6.29, "rev-vdW-DF2": 5.97, "RPBE": 5.13}, "agreement": "The slab's 2 methods with dispersion agree on the sign, and span 0.32 eV, or 5% of r²SCAN+rVV10's value. RPBE, without dispersion, has the same sign as r²SCAN+rVV10.", "zero_point_term_to_add_eV": {"r²SCAN+rVV10": -0.03}}, {"quantity": "reaction energy before anything leaves", "definition": "The energy of the path's end less that of the surface before the step. The path's end may not be the adsorbed product's lowest form.", "eV": {"r²SCAN+rVV10": -0.23, "rev-vdW-DF2": -0.23, "RPBE": -0.09}, "agreement": "The slab's 2 methods with dispersion agree on the sign, and span 0.00 eV, or 0% of r²SCAN+rVV10's value. RPBE, without dispersion, has the same sign as r²SCAN+rVV10.", "zero_point_term_to_add_eV": {"r²SCAN+rVV10": 0.01}}, {"quantity": "desorption energy of what leaves", "definition": "The energy of the products apart less that of the path's end. It includes the surface's relaxation afterwards, and no barrier to it was searched for. The path's end may not be the adsorbed product's lowest form.", "eV": {"r²SCAN+rVV10": 6.52, "rev-vdW-DF2": 6.21, "RPBE": 5.22}, "agreement": "The slab's 2 methods with dispersion agree on the sign, and span 0.31 eV, or 5% of r²SCAN+rVV10's value. RPBE, without dispersion, has the same sign as r²SCAN+rVV10.", "zero_point_term_to_add_eV": {"r²SCAN+rVV10": -0.05}}], "rate_constants": {"about": "log₁₀ of rates in s⁻¹ over one saddle at one site, by harmonic transition-state theory. Each takes its method's energies, and r²SCAN+rVV10's quantum vibrations of the atoms that the zero-point terms cover, with those under 50 cm⁻¹ raised to that. The spread is that of the methods with dispersion. It isn't the whole error, since tunnelling, other paths, anharmonic motion and the other atoms' entropy are left out. None is given where a barrier is too low for the theory, or from a molecule that the method binds by under 3kT. They haven't been checked against measurements, and aren't rates of growth or etching.", "tables": [{"of": "From the surface before the step over saddle 2. The products lie above this saddle, so the whole step can be far slower.", "rates": [{"celsius": 25, "log10_per_second": {"r²SCAN+rVV10": 3.1, "rev-vdW-DF2": 4.5, "RPBE": 5.8}, "spread_in_decades": 1.4}, {"celsius": 250, "log10_per_second": {"r²SCAN+rVV10": 7.2, "rev-vdW-DF2": 8.0, "RPBE": 8.8}, "spread_in_decades": 0.8}, {"celsius": 600, "log10_per_second": {"r²SCAN+rVV10": 9.4, "rev-vdW-DF2": 9.9, "RPBE": 10.3}, "spread_in_decades": 0.5}]}, {"of": "Backwards from the path's end over saddle 2.", "rates": [{"celsius": 25, "log10_per_second": {"r²SCAN+rVV10": 0.2, "rev-vdW-DF2": 1.5, "RPBE": 5.2}, "spread_in_decades": 1.3}, {"celsius": 250, "log10_per_second": {"r²SCAN+rVV10": 5.9, "rev-vdW-DF2": 6.7, "RPBE": 8.8}, "spread_in_decades": 0.8}, {"celsius": 600, "log10_per_second": {"r²SCAN+rVV10": 9.0, "rev-vdW-DF2": 9.5, "RPBE": 10.7}, "spread_in_decades": 0.5}]}]}, "notes": ["Where two minima follow each other on the path, the saddle between them wasn't located. They can differ in conformation or in bonding.", "A separate search found no form of the adsorbed product that lies more than 0.05 eV below the path's end in r²SCAN+rVV10.", "In rev-vdW-DF2 the atoms' moments differ much from r²SCAN+rVV10's in the leaving gas.", "In RPBE the atoms' moments differ much from r²SCAN+rVV10's in the leaving gas."], "states": {"about": "All of these are r²SCAN+rVV10's, unless a key names another method. An atom's number is its place in the cell, and a bonded neighbour is any atom within about 1.3 times the sum of the covalent radii, which at a saddle can be a mere contact. Energies count from the surface before the step, with any arriving gas far away. An imaginary wavenumber is from DFT's curvature along a direction that the optimiser's model gave, so its size is a lower limit. Where a molecule has no bound empty level, its LUMO is a state of its box. A d band's centre is taken from 10 eV below the Fermi level to 5 eV above. The dipole is the whole cell's, and is positive where its positive end is on top.", "in_order": [{"state": "the surface before the step", "is": "a minimum", "energy_eV": 0.0, "lengths_Å": {"W65–F67": 4.1, "W55–F67": 2.11}, "bonded_neighbours_Å": {"W55": "F67 2.11, 10 W at 2.69 to 3.22", "W65": "F66 1.88, W52 2.51, W53 2.51, W49 2.76, W56 2.82", "F67": "W55 2.11, W51 2.12"}, "bader_charges_e": {"W55": 0.24, "W65": 0.53, "F67": -0.73}, "work_function_eV": 5.4, "d_band_centres_from_the_fermi_level_eV": {"W55": -0.25, "W65": 0.24}, "dipole_e_Å": -0.21}, {"state": "the path's start", "is": "a minimum", "energy_eV": 0.0, "lengths_Å": {"W65–F67": 4.1, "W55–F67": 2.11}}, {"state": "saddle 1", "is": "a saddle", "energy_eV": 0.11, "lengths_Å": {"W65–F67": 3.58, "W55–F67": 2.07}, "angles_deg": {"W55–F67–W65": 134}, "imaginary_wavenumber_per_cm": 67, "bonded_neighbours_Å": {"W55": "F67 2.07, 10 W at 2.67 to 3.21", "W65": "F66 1.88, W53 2.51, W52 2.52, W49 2.71, W56 2.86", "F67": "W55 2.07, W56 2.22"}, "bader_charges_e": {"W55": 0.25, "W65": 0.54, "F67": -0.74}, "work_function_eV": 5.38, "dipole_e_Å": -0.19, "other_bonds_since_the_reactants": "W56–F67 formed, and W51–F67 parted"}, {"state": "intermediate 1", "is": "a minimum", "energy_eV": 0.1, "lengths_Å": {"W65–F67": 3.62, "W55–F67": 2.08}, "other_bonds_since_the_reactants": "W56–F67 formed, and W51–F67 parted"}, {"state": "intermediate 2", "is": "a minimum", "energy_eV": 0.11, "lengths_Å": {"W65–F67": 3.87, "W55–F67": 2.29}, "other_bonds_since_the_reactants": "W56–F67 and W60–F67 formed, and W51–F67 parted"}, {"state": "saddle 2", "is": "a saddle", "energy_eV": 0.57, "lengths_Å": {"W65–F67": 2.61, "W55–F67": 3.45}, "angles_deg": {"W55–F67–W65": 123}, "imaginary_wavenumber_per_cm": 111, "bonded_neighbours_Å": {"W55": "10 W at 2.66 to 3.17", "W65": "F66 1.88, W53 2.53, W52 2.54, W49 2.62, W56 2.96", "F67": "W56 1.96"}, "bader_charges_e": {"W55": -0.04, "W65": 0.7, "F67": -0.7}, "work_function_eV": 5.51, "dipole_e_Å": -0.28, "other_bonds_since_the_reactants": "W56–F67 formed, and W51–F67 parted"}, {"state": "the path's end", "is": "a minimum", "energy_eV": -0.23, "lengths_Å": {"W65–F67": 1.95, "W55–F67": 3.86}, "bonded_neighbours_Å": {"W55": "10 W at 2.67 to 3.16", "W65": "F67 1.95, F66 1.95, W53 2.51, W52 2.51, W49 2.90, W56 2.90", "F67": "W65 1.95, W56 2.32"}, "bader_charges_e": {"W55": -0.05, "W65": 0.71, "F67": -0.72}, "work_function_eV": 4.66, "dipole_e_Å": 0.26, "other_bonds_since_the_reactants": "W49–F66 and W56–F67 formed, and W51–F67 parted"}, {"state": "the surface after the step", "is": "a minimum", "bonded_neighbours_Å": {"W55": "10 W at 2.68 to 3.16"}, "bader_charges_e": {"W55": -0.06}, "work_function_eV": 4.99, "dipole_e_Å": 0.06}, {"state": "the leaving gas", "is": "a molecule of WF₂", "lengths_Å": {"W65–F67": 1.82}, "bonded_neighbours_Å": {"W65": "F66 1.82, F67 1.82", "F67": "W65 1.82"}, "bader_charges_e": {"W65": 1.29, "F67": -0.65}, "homo_lumo_gap_eV": {"r²SCAN+rVV10": 2.04}}]}, "structures": {"about": "Positions in Å of the reacting groups and the atoms that hold them, with the vacuum along +z. The minima and saddles are r²SCAN+rVV10's. The slab is periodic in its plane, so two bonded atoms may be printed a cell apart.", "the path's start": "W49 3.71 5.11 12.76; W51 5.46 -0.02 12.70; W52 4.53 2.53 12.62; W53 6.42 5.23 12.63; W55 8.23 -0.01 12.72; W56 7.28 2.70 12.72; W65 5.45 3.89 14.51; F66 5.41 3.89 16.39; F67 6.84 0.04 14.31", "saddle 1": "W49 3.69 5.13 12.76; W51 5.43 -0.05 12.64; W52 4.50 2.53 12.63; W53 6.43 5.21 12.63; W55 8.26 0.00 12.69; W56 7.23 2.65 12.79; W65 5.37 3.95 14.52; F66 5.28 4.02 16.40; F67 7.40 1.01 14.28", "saddle 2": "W49 3.69 5.14 12.77; W51 5.48 -0.03 12.64; W52 4.53 2.52 12.62; W53 6.43 5.21 12.62; W55 8.21 -0.01 12.63; W56 7.27 2.60 12.88; W65 5.27 4.02 14.53; F66 5.01 4.20 16.38; F67 7.39 2.52 14.83", "the path's end": "W49 3.63 5.17 12.75; W51 5.48 -0.02 12.64; W52 4.54 2.56 12.64; W53 6.41 5.19 12.64; W55 8.21 0.00 12.64; W56 7.32 2.57 12.75; W65 5.47 3.87 14.57; F66 3.92 4.97 15.03; F67 7.02 2.78 15.04"}, "run_times": ["search for an adatom's site with the learned potential PET-MAD and D3(BJ), 2 runs (67 atoms): 510 to 1,726 s each on 16 vCPUs (AMD EPYC).", "r²SCAN+rVV10 relaxation, with the learned potential PET-MAD choosing the steps, 8 runs (64 to 67 atoms): 169 to 472 s each on 16 vCPUs (AMD EPYC, Intel Xeon).", "r²SCAN+rVV10 single point, with a search for lower electronic states, 14 runs (64 to 67 atoms): 479 to 1,192 s each on 16 vCPUs (AMD EPYC, Intel Xeon).", "r²SCAN+rVV10 relaxations of a molecule in the DFT code, from several shapes and spins (3 atoms): 1,510 s on 8 vCPUs (AMD EPYC).", "search for the step's paths with the learned potential PET-MAD and D3(BJ) (67 atoms): 2,283 s on 16 vCPUs (AMD EPYC).", "starts for a second search with the learned potential PET-MAD and D3(BJ) (67 atoms): 375 s on 8 vCPUs (AMD EPYC).", "searches for saddles and their ends with a learned potential, and not DFT, 6 runs (67 atoms): 28 to 70 s each on one shared H100.", "single points on a second search's paths with the learned potential PET-MAD and D3(BJ) (67 atoms): 29 s on 4 vCPUs (Intel Xeon).", "r²SCAN+rVV10 search for saddles and their ends in the DFT code, with the learned potential PET-MAD choosing the steps (67 atoms): 2,526 s on 16 vCPUs (AMD EPYC).", "r²SCAN+rVV10 relaxation of a molecule in the DFT code, with the learned potential PET-MAD choosing the steps, 3 runs (3 atoms): 374 to 682 s each on 8 vCPUs (AMD EPYC, Intel Xeon).", "r²SCAN+rVV10 single point of a molecule in the DFT code, with a search for lower electronic states, 2 runs (3 atoms): 93 to 412 s each on 8 vCPUs (AMD EPYC, Intel Xeon).", "rev-vdW-DF2 single point of a molecule in the DFT code, with a search for lower electronic states (3 atoms): 63 s on 8 vCPUs (AMD EPYC).", "RPBE single point of a molecule in the DFT code, with a search for lower electronic states (3 atoms): 33 s on 8 vCPUs (AMD EPYC).", "rev-vdW-DF2 single point, with a search for lower electronic states, 2 runs (67 atoms): 239 to 555 s each on 16 vCPUs (AMD EPYC, Intel Xeon).", "RPBE single point, with a search for lower electronic states, 2 runs (67 atoms): 253 to 260 s each on 16 vCPUs (AMD EPYC).", "rev-vdW-DF2 single points on 4 structures in the DFT code, with a search for lower electronic states (67 atoms): 2,216 s on 16 vCPUs (AMD EPYC).", "RPBE single points on 4 structures in the DFT code, with a search for lower electronic states (67 atoms): 1,175 s on 16 vCPUs (AMD EPYC).", "r²SCAN+rVV10 force constants by finite differences in the DFT code, 5 runs (64 to 67 atoms): 1,454 to 1,897 s each on 16 vCPUs (AMD EPYC, Intel Xeon).", "r²SCAN+rVV10 force constants by finite differences in the DFT code (3 atoms): 98 s on 8 vCPUs (AMD EPYC).", "search for paths from an adatom's other sides with the learned potential PET-MAD and D3(BJ) (67 atoms): 1,600 s on 16 vCPUs (AMD EPYC).", "relaxations with a learned potential, and not DFT (67 atoms): 1 s on one shared H100.", "r²SCAN+rVV10 rough relaxation of a proposed saddle across its mode in the DFT code, with the learned potential PET-MAD choosing the steps, 3 runs (67 atoms): 93 to 251 s each on 16 vCPUs (AMD EPYC, Intel Xeon).", "r²SCAN+rVV10 rough relaxation of a proposed minimum in the DFT code, with the learned potential PET-MAD choosing the steps, 2 runs (67 atoms): 172 to 229 s each on 16 vCPUs (AMD EPYC 9755, Intel Xeon Platinum 8488C)."]}